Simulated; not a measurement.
{"material": "amorphous Sb₄₄Se₅₆", "nominal_atomic_percent": {"Sb": 44.0, "Se": 56.0}, "how_its_cells_were_made": "A learned potential (a NEP) cooled 6 melts of about 100 atoms (starting temperature 1200 K) at 0.7 K/ps, under 0.3 GPa, and another, PET-MAD, annealed them. VASP, in r²SCAN+rVV10 without spin, then relaxed each glass's atoms and volume at 0 K. The melts were cooled under a load, which was chosen to bring six trial glasses near their measured densities. So fast a quench leaves more disorder than a real glass has, and the composition may really crystallise or unmix.", "cell": "Number 1 of 6. One cell's values scatter about the glass's.", "atoms_in_the_cell": {"Sb": 44, "Se": 56}, "structure": {"method": "A learned potential's quench, last relaxed in r²SCAN+rVV10 by our DFT code.", "cubic_cell_side_angstrom": 14.515, "positions_angstrom": {"Sb": [[1.95, 4.14, 14.33], [4.61, 12.61, 9.2], [12.13, 7.61, 12.92], [10.37, 0.45, 11.47], [1.73, 11.16, 11.47], [5.87, 9.88, 2.7], [0.17, 9.48, 6.36], [9.14, 7.38, 5.19], [1.12, 14.19, 7.78], [4.73, 5.95, 5.3], [5.7, 8.46, 11.32], [14.27, 2.64, 1.3], [0.24, 14.2, 3.63], [3.02, 5.93, 2.93], [2.77, 11.87, 1.53], [12.21, 7.48, 9.2], [13.55, 11.14, 8.42], [11.99, 6.4, 3.1], [12.92, 11.75, 13.42], [1.78, 7.06, 11.63], [1.85, 3.47, 10.38], [8.17, 1.28, 4.53], [4.7, 2.39, 7.18], [10.28, 10.61, 3.0], [3.74, 12.22, 5.28], [8.37, 9.24, 14.16], [9.61, 5.12, 12.2], [3.34, 8.46, 5.83], [13.67, 4.18, 8.13], [7.67, 12.98, 4.98], [5.59, 9.8, 8.8], [10.2, 3.36, 1.37], [5.19, 1.92, 1.62], [2.33, 0.2, 12.46], [7.7, 5.85, 1.7], [2.58, 3.22, 3.9], [6.95, 14.19, 12.89], [9.62, 12.98, 7.1], [14.05, 8.37, 2.64], [8.05, 4.57, 7.66], [10.16, 11.1, 10.37], [11.6, 1.66, 6.7], [6.71, 2.92, 11.47], [10.71, 14.28, 0.83]], "Se": [[1.51, 0.49, 1.53], [11.72, 9.64, 14.46], [8.14, 11.9, 8.94], [3.41, 8.43, 8.49], [0.38, 13.48, 11.19], [14.51, 3.17, 3.85], [11.73, 13.09, 9.97], [2.69, 4.0, 6.43], [9.3, 1.05, 7.73], [5.32, 4.51, 1.58], [5.64, 4.38, 8.64], [9.43, 12.89, 12.71], [1.01, 11.71, 3.41], [3.85, 12.48, 12.25], [6.98, 10.49, 12.27], [9.9, 7.59, 11.44], [11.52, 1.54, 2.64], [0.8, 6.76, 4.25], [8.3, 11.28, 1.27], [13.08, 1.71, 8.87], [12.32, 4.96, 0.94], [13.35, 8.97, 11.07], [6.77, 7.19, 3.91], [10.19, 13.11, 3.83], [5.42, 10.01, 5.58], [7.64, 1.09, 1.93], [2.35, 11.82, 8.08], [6.22, 8.06, 0.56], [9.91, 7.7, 2.15], [14.42, 7.33, 7.79], [9.24, 4.35, 3.52], [8.4, 1.85, 13.22], [4.91, 12.78, 2.92], [12.64, 12.62, 1.36], [11.44, 4.28, 6.73], [9.12, 3.72, 9.98], [3.43, 8.83, 12.62], [11.24, 10.08, 8.02], [6.09, 2.84, 5.03], [0.77, 6.44, 14.0], [3.33, 9.37, 2.13], [0.52, 2.81, 12.55], [3.52, 5.09, 11.52], [3.37, 1.38, 10.29], [12.08, 0.96, 13.4], [8.91, 9.93, 5.18], [12.68, 9.36, 4.69], [2.21, 0.29, 5.37], [7.22, 5.33, 12.95], [13.06, 5.2, 10.43], [0.7, 10.58, 13.84], [6.88, 0.31, 10.41], [5.45, 13.59, 6.76], [4.87, 1.73, 13.55], [8.14, 7.16, 7.7], [13.58, 13.09, 6.62]]}}, "density": {"method": "The volume that VASP's r²SCAN+rVV10 gave after the learned potential's quench.", "known_error": "It was about 4% under the measured density in 32 chalcogenide glasses and films.", "g_per_cm3": 5.31}, "thermal_conductivity": {"method": "Calculated by the harmonic theory of Allen and Feldman, in r²SCAN+rVV10 without spin, by our plane-wave PAW DFT code. That relaxed the cell's atoms again at its volume, to 0.003 eV/Å, and found its force constants by perturbation theory, at 300 eV and Γ. They were interpolated to 4×4×4 wavevectors, with the long-ranged forces of the Born charges. A mode's diffusivity sums its couplings to the others by the heat flux, and we gave that sum's delta function a Gaussian's standard deviation of 0.32 meV, which is four spacings of the lower half of the modes. The modes have Bose–Einstein statistics, and the structure is frozen at every temperature. Anharmonicity, the long free paths of sound waves, any electrons' heat and a film's interfaces are left out.", "known_error": "It usually reads low, and it failed its check on changes. For about 35 chalcogenide glasses and films at room temperature, it gave a median of about 0.75 of the measured value, and 0.6 to 1.15 for eight in ten. Most bulk selenides read about 0.7, as did Ge₂Sb₂Te₅, the best-measured film, while one laboratory's films and two Te-rich glasses mostly read high. It followed the changes among bulk Ge–Ga–Se glasses, but among like tellurides it did worse than assuming none. Other temperatures are unchecked, and many such glasses soften or crystallise below 600 K.", "cautions": ["Some of these results are doubtful; see the notes after them."], "at_300_k_w_per_m_k": 0.187, "along_x_y_and_z_at_300_k_w_per_m_k": [0.183, 0.21, 0.169], "by_temperature_w_per_m_k": {"100 K": 0.167, "150 K": 0.178, "200 K": 0.183, "250 K": 0.186, "300 K": 0.187, "400 K": 0.188, "500 K": 0.189, "600 K": 0.189}, "notes_on_the_results": {"cautions": ["In this cell, some interpolated modes away from Γ are imaginary, and are left out."]}}, "dielectric_response": {"method": "Perturbation theory in r²SCAN+rVV10 by our DFT code, on one shifted k-point, with the ions' part from the harmonic modes at Γ. One soft mode can dominate that part in a cell.", "known_error": "These weren't checked against measurements, and defect levels in a quenched cell's gap can inflate them. In 99 chalcogenide cells the electronic constant was a median 6% above that of a method in VASP, and the static one 9%. In this cell, the program warned that the k-points may be too few for this response.", "electronic_dielectric_constant": 11.9, "static_dielectric_constant": 37.1, "mean_born_charges_e": {"Sb": 2.9, "Se": -2.28}}, "run_times": ["r²SCAN+rVV10 relaxation, perturbation theory with a field and Allen–Feldman sums in our DFT code (100 atoms): 1,111 s on 16 vCPUs (AMD EPYC)."]}